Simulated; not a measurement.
{"formula": "Ca3MnI8", "space_group": "R-3m", "property": "electric field gradients and quadrupole couplings", "method": {"name": "r²SCAN+U+rVV10 (U = 1.7 eV on Mn)", "program": "dft", "known_error": "In our tests on 74 crystals, none a known magnet or with a U, 83 quadrupole couplings lay typically 10% from the measured ones, but small ones can be far off, and in four salts with nearly degenerate d orbitals Fe's Mössbauer splittings were mostly 1.6 to 3 times too large."}, "notes": ["The gradients are for atoms at rest. Vzz is the tensor's principal value of largest size. A coupling is the size of eQVzz/h, for the isotope's tabulated quadrupole moment Q (Stone, IAEA, INDC(NDS)-0833, 2021). A site's number counts its element's sites in the structure's order.", "Spin–orbit coupling is left out, which can move the gradients at and beside I. In our tests it moved some heavy elements' by next to nothing, and Bi's in Bi₂Se₃ by over half.", "The gradients are those of the magnetic state, whose order, uneven filling of the orbitals or slight distortion can give a site a gradient or an asymmetry that the structure's symmetry forbids. Where it makes a site's atoms differ, the largest is given. An NQR line leaves out the hyperfine field of that order, which would split it.", "The remaining notes are on the crystal's structure and ground state.", "In our tests on five chlorides and bromides, the gap in r²SCAN with a U was up to 1.5 eV too narrow.", "With spin–orbit coupling a gap in r²SCAN+U+rVV10 is usually too narrow, so it needn't be nearer the real one than the gap without.", "r²SCAN+U+rVV10 can choose the wrong magnetic order, or give one to a crystal that really has none."], "caution": "The crystal's structure or ground state is in some doubt; see the notes after the results.", "structure": {"cell": {"a": 8.782, "c": 20.956}, "sites": [["Ca", "9d", 0.5, 0, 0.5], ["Mn", "3b", 0, 0, 0.5], ["I", "6c", 0, 0, 0.252], ["I", "18h", 0.1581, 0.8419, 0.5824]], "relaxed_in": "r²SCAN+U+rVV10 (U = 1.7 eV on Mn)", "starting_structure": "a calculated one from the Alexandria database"}, "values": {"sites": {"Ca": {"Vzz_1e21_V_per_m2": 0.51, "asymmetry": 0.05, "isotope": "43Ca", "quadrupole_coupling_size_MHz": 0.506, "highest_NQR_line_MHz": 0.108}, "Mn": {"Vzz_1e21_V_per_m2": -0.074, "asymmetry": 0.03, "isotope": "55Mn", "quadrupole_coupling_size_MHz": 0.588, "highest_NQR_line_MHz": 0.176}, "I1": {"Vzz_1e21_V_per_m2": 0.31, "asymmetry": 0.01, "Vzz_axis": "along c", "isotope": "127I", "quadrupole_coupling_size_MHz": 5.12, "highest_NQR_line_MHz": 1.54}, "I2": {"Vzz_1e21_V_per_m2": 11.2, "asymmetry": 0.04, "Vzz_axis": "towards a neighbouring Mn", "isotope": "127I", "quadrupole_coupling_size_MHz": 186, "highest_NQR_line_MHz": 55.7}}}, "ground_state": {"method": "r²SCAN+U+rVV10", "program": "dft", "energy_above_hull_meV_per_atom": 12, "magnetic_order": "antiferromagnetic"}, "notes_on_the_results": {"notes": ["By Löwdin's projections, I1's p orbital along the axis of Vzz holds 1.81 electrons, and the two across it 1.80 each on average; I2's p orbital along the axis of Vzz holds 1.80 electrons, and the two across it 1.83 each on average. These counts move charge from anions to cations, so they compare only between sites with like neighbours, and to about 0.03 electron. In our tests an imbalance of under 0.2 electron followed the gradient poorly.", "The remaining notes are on the crystal's structure and ground state.", "The crystal's relaxation began in space group C2/m with 12 atoms in the primitive cell, and ended within 0.03 Å of the higher symmetry of space group R-3m.", "The spins lie 8.6 Å or more apart and hardly couple, so they would be paramagnetic at all but the lowest temperatures.", "The ground state's band edges weren't searched for again with spin–orbit coupling, so its gap with that may be too wide."]}, "run_times": {"this_property": ["r²SCAN+U+rVV10 single point with electric field gradients (24 atoms, 48 k-points, spin-polarised): 87 s on 16 vCPUs (Intel Xeon).", "r²SCAN+U+rVV10 single point (24 atoms, 48 k-points, spin-polarised): 2.0 min on 16 vCPUs (Intel Xeon).", "Together these used 55 vCPU-minutes."]}}